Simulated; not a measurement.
{"step": "MoH2Cp2* + H* → MoHCp2* + H2*", "covered_by": "H*, 8 in the cell, or 4.6 a nm²", "abbreviations": {"Cp": "cyclopentadienyl, C5H5"}, "face": "Mo(110)", "about": "Part of a network of reactions for the thermal atomic layer deposition of Mo on itself. The slab was cut from the crystal at rev-vdW-DF2's lattice (a = 3.149 Å), and is 6.7 Å thick, with its lowest 50% of atoms held. In rev-vdW-DF2's tests of this slab with Cl, CO and an adatom, a finer k-mesh than the energies' moved an energy of adsorption by up to 0.03 eV (1.5%), a wider cell (where the site was the same) by 0.02 eV (0.8%), and more held layers by 0.02 eV (0.9%), where the percentages are of those energies' mean size. ", "method": "Plane-wave PAW DFT in our DFT code. rev-vdW-DF2 made the structures and vibrations, from starts that learned potentials proposed, and r²SCAN+rVV10, optB88-vdW and RPBE are single points on those structures. optB88-vdW is close kin to rev-vdW-DF2, so their agreement shows little. RPBE has no dispersion, so it binds large fragments too weakly, to the slab and to each other. A star marks what is adsorbed. Energies are electronic, with no zero-point energy unless they say so. PET-MAD ran with D3 dispersion. The slab is Mo100, with its lowest 50 atoms held, in a cell of 1.75 nm² by 27.5 Å, with a dipole correction. Its k-mesh is 2×2 shifted for structures and 3×3 for energies, which are extrapolated from a Gaussian smearing of 0.2 eV. Each energy had a search for lower electronic states. rev-vdW-DF2's also tested for a magnet, and the other methods have spin only where it found one. In a bond or a structure the slab's atoms are marked (s) and the layer's (l), and z is from the slab's highest atom under the layer alone. Atoms count as bonded within 1.22 times the sum of their covalent radii plus 0.1 Å, and hollows of different stacking aren't told apart. Wavenumbers are with the slab held still, so by the reduced mass the stretch of a bond to one of its atoms is too low, by up to about half where that atom is much the lighter. The layer is held still too, so the stretch of a heavy atom's bond to one of its light atoms can be several times too low. The layer's copies are spectators, and whatever the equation names is added to them. Every structure has that same count, which stay whole on the slab but are arranged anew, and its energy is taken against the layer alone, as its own search arranged it, which needn't be the lowest way. What is added can squeeze the spectators into the rest of a small cell, which can cost more than on a wide face at this coverage. Only a metal atom that is added, bare or in a complex, may bond to spectators, and not if one of its ligands is their like. Any other bond to one counts as another species, and so as another step. Whether such a layer would form, or last at a process's temperature, isn't tested here. Each reactant and product is at its lowest found, in a cell of its own with the whole layer. But MoH2Cp2* was sought by landing the free molecule, so a lower form may lie behind a barrier. A path may pass through such a form, and the values still count from the given one.", "the_layer_alone_in_rev-vdW-DF2": {"copies_by_their_bonds": {"H to 3 Mo": 8}}, "search": "The learned potential PET-MAD began 18 scans and 40 guesses with the bonds half made, tried tops in 112 further arrangements of the spectators, and refined the lowest. DFT tried 1 of its lowest paths, and a lower one may exist. Moves between sites, of the spectators too, are taken to be faster than the step.", "known_errors": ["Against 15 barriers of small molecules on Ru, Rh, Ir and NiAl, derived from measurements (three are those of functionals that match molecular beams, one of them RPBE), the mean absolute error was 0.41 eV (46% of the mean size) in rev-vdW-DF2, 0.50 (55%) in r²SCAN+rVV10, 0.35 (39%) in optB88-vdW and 0.16 (18%) in RPBE. On average rev-vdW-DF2 put the 7 from the gas 0.56 eV (77%) too low, the 5 splittings on the surface 0.29 eV (31%) too low and the 3 recombinations 0.28 eV (22%) too high. In rev-vdW-DF2, 29 differences between them of over 0.2 eV (0.87 on average) were 58% off, and 86% had the right sign. So rev-vdW-DF2 missed our pass mark (0.2 eV and 25%, with differences under 50% off and 85% right in sign). RPBE met it. Trends between faces are barely tested. No measured case had a halogen, a precursor or a large ligand, or was on Mo or a silicide.", "In all 26 whole reactions that were checked against tabulated enthalpies (of metal halides, carbonyls and RuO₄), all four methods put the way from the gaseous precursor to the film too far uphill, by a mean 1.6 to 1.9 eV a molecule (47% to 57% of the mean size). Their spread doesn't show this error, and how it's shared among the steps is unknown.", "That check is of clean faces. Among spectators only two values were checked, water's binding among O on Ru and CO's barrier to burning among O on Rh (with 0.44 of a layer, against the measured 0.5), and the mean absolute error was 0.18 eV (20% of the mean size) in rev-vdW-DF2, 0.33 (37%) in r²SCAN+rVV10, 0.18 (21%) in optB88-vdW and 0.27 (30%) in RPBE. These are too few for a pass.", "A lower arrangement may exist. A fragment that is no step's reactant has seldom had such a start.", "Of 161 random states and tops on covered faces, a search twice as long from another seed found one lower by over 0.1 eV for 29 (18%), by 1.12 eV at most, and only a higher one for 25. It found one for 1 of the 2 that had none.", "In 14 random cases with no spin in the narrower cells, VASP's r²SCAN+rVV10 gave the saddles' heights over their two ends within 0.008 eV of this program's on average (1.0% of their mean size), and 0.04 eV at worst."], "outcome": "On the lowest proposed path DFT couldn't converge this step's saddle, so the barrier is only an estimate, which may be too high or too low. The top is no stationary point: DFT relaxed it with its reacting coordinates held where PET-MAD's path was highest, and with springs on any other bond within the adsorbate that was about to part. ", "in_rev-vdW-DF2": {"apart": {"MoH2Cp2*": "Mo to 4 Mo; C to 2 Mo (×4); C to 1 Mo; H to 1 Mo (×2)", "H*": "H to 3 Mo"}, "at_the_top": {"bonds_to_the_slab_Å": {"Mo1–Mo(s)": [2.6, 2.78, 3.0, 3.12], "C2–Mo(s)": [2.38], "H3–Mo(s)": [2.13], "C10–Mo(s)": [2.31, 2.47], "H11–Mo(s)": [2.15], "C16–Mo(s)": [2.45], "H17–Mo(s)": [2.09], "H22–Mo(s)": [1.87], "H23–Mo(s)": [1.85], "H24–Mo(s)": [1.86]}, "own_bonds_Å": {"C2–C4": 1.39, "Mo1–C6": 2.44, "C4–C6": 1.42, "Mo1–C8": 2.39, "C6–C8": 1.44, "C2–C10": 1.48, "C8–C10": 1.49, "Mo1–C12": 2.38, "Mo1–C14": 2.37, "C12–C14": 1.41, "Mo1–C16": 2.31, "C14–C16": 1.45, "Mo1–C18": 2.36, "C16–C18": 1.44, "Mo1–C20": 2.39, "C12–C20": 1.44, "C18–C20": 1.41, "Mo1–H23": 1.9}, "bader_charge_e": -1.01, "bader_charges_e": {"Mo1": 0.75, "C2": -0.21, "C4": -0.02, "C6": -0.14, "C8": -0.2, "C10": -0.3, "C12": -0.13, "C14": -0.12, "C16": -0.27, "C18": -0.11, "C20": -0.11}, "work_function_eV": {"the_layer_alone": 4.85, "with_it": 3.96}, "wavenumbers_cm-1": "59 67 90 117 135 145 148 152 168 179 192 246 278 286 310 327 354 441 543 560 562 574 608 714 739 758 764 782 795 798 805 820 839 843 880 893 902 910 940 963 987 1019 1035 1041 1049 1064 1069 1081 1107 1139 1207 1232 1310 1315 1353 1358 1386 1403 1414 1455 1598 2285 2498 2585 2709 3089 3117 3120 3125 3143 3144 3151", "to_the_nearest_spectators_Å": ["H24–H(l) 2.16", "C16–H(l) 2.53", "H19–H(l) 3.15"]}}, "notes": ["Some of the clean face's values are from a cell of another width.", "The clean face's top is no saddle."], "doubts": ["Some of these results are doubtful; see the notes after them."], "notes_on_the_results": {"doubts": ["MoH2Cp2* has a ring that lies on the surface, and holds its Mo by only one carbon, so it's well on the way to splitting.", "MoH2Cp2* on the clean face has a ring that lies on the slab, and holds its Mo by only one carbon, so it's well on the way to splitting.", "In rev-vdW-DF2 2 of 5 starts of MoH2Cp2* on the clean face didn't stay as they were. The lowest of those became MoH2(cyclo[CCHCHCHCH])(Cp)* + H*, 0.69 eV below the given state, which may be short-lived.", "On PET-MAD 19 of 64 starts of MoH2Cp2* on the clean face broke up, so it may split as it lands. Its state is only the lowest that stayed whole."]}, "run_times": ["a search for a fragment's layers with the learned potential PET-MAD (142 atoms): 2,122 s on 16 vCPUs (AMD EPYC).", "anneals by molecular dynamics, and relaxations with a learned potential, and not DFT (108 atoms): 107 s on one shared H100.", "relaxations with a learned potential, and not DFT (108 atoms): 2 s on one shared H100.", "rev-vdW-DF2 relaxation of a slab in our DFT code, 4 runs (108 atoms): 71 to 119 s each on 16 vCPUs (AMD EPYC).", "rev-vdW-DF2 single point on a slab in our DFT code, with a search for lower electronic states, 2 runs (108 atoms): 67 to 314 s each on 16 vCPUs (AMD EPYC).", "a search for a fragment's poses with the learned potential PET-MAD (123 atoms): 732 s on 16 vCPUs (AMD EPYC).", "a search for a step's saddles with the learned potential PET-MAD, 2 runs (124 to 132 atoms): 2,952 to 4,093 s each on 16 vCPUs (AMD EPYC).", "a search for a fragment's poses among spectators with the learned potential PET-MAD (131 atoms): 1,332 s on 16 vCPUs (AMD EPYC).", "rev-vdW-DF2 search for a saddle and its ends in our DFT code, with the learned potential PET-MAD choosing the steps (132 atoms): 10,275 s on 16 vCPUs (AMD EPYC).", "a run of our DFT code that needed more memory, 2 runs (108 to 132 atoms): 421 to 527 s each on 16 vCPUs (AMD EPYC).", "rev-vdW-DF2 single point on a slab in our DFT code, with a search for lower electronic states, 2 runs (108 to 132 atoms): 233 to 368 s each on 32 vCPUs (AMD EPYC).", "r²SCAN+rVV10 single point on a slab in our DFT code, with a search for lower electronic states, 2 runs (108 to 132 atoms): 252 to 456 s each on 16 vCPUs (AMD EPYC).", "optB88-vdW single point on a slab in our DFT code, with a search for lower electronic states, 2 runs (108 to 132 atoms): 94 to 168 s each on 16 vCPUs (AMD EPYC).", "RPBE single point on a slab in our DFT code, with a search for lower electronic states, 2 runs (108 to 132 atoms): 73 to 135 s each on 16 vCPUs (AMD EPYC).", "rev-vdW-DF2 force constants of an adsorbate by finite differences in our DFT code, 4 runs (132 atoms): 1,856 to 2,321 s each on 16 vCPUs (AMD EPYC)."]}